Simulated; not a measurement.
{"property": "binding of a point defect to a dislocation", "host": "SiC", "host_structure": "4H", "dislocation": "basal 90° Shockley partial", "burgers_vector": "1/3⟨1-100⟩, 1.78 Å long", "line": "⟨11-20⟩", "glide_plane": "(0001)", "core": "Si core", "form": "glide set, with the single-period reconstruction, which in r²SCAN lies 0.08 eV/Å above the lowest form found", "defect": "interstitial Si", "series": ["Interstitials at the basal 90° Shockley partial (Si core; single period) in 4H-SiC, by defect", "Interstitial Si at the dislocations of 4H-SiC, by dislocation"], "definition": "The defect's energy in the perfect crystal less that at its best place found at the core, each over the same cell without it, so that a positive value means attraction. The defect is defined by the atoms added and removed, and may take any shape. The main value has the Fermi level at the middle of each method's own gap, and on each side the charge that HSE06 makes stable there, among those found. The cores' own bands keep their filling.", "cell": "A periodic cell of 896 atoms, 12.3 Å long along the line, has two straight dislocations of opposite sign, joined by a ribbon of single Shockley stacking fault. Each lies 19 Å from the nearest other, and the cell was strained to cancel its mean stress, except along the line. The two cores are chemically unlike. One dislocation takes the defect.", "method": "Plane-wave PAW DFT in our DFT code, at 0 K, with no vibrations or spin–orbit coupling. Every run has a cutoff of 330 eV (the middle of its fade, and below the program's default for many elements) and Gaussian smearing of 0.01 eV. r²SCAN relaxed the structures, at its own lattice. The values in HSE06 and a dielectric-dependent r²SCAN hybrid (15.1% exact exchange, which is 1/ε∞ in r²SCAN) are single points on those. Each supercell's energy follows our DFT code's search for lower electronic states, magnetic ones included. The reference is a perfect supercell of 896 atoms with the same length along the line. Forces are under 0.02 eV/Å, at the k-point (¼, ¼, ¼). Charged cells have Kumagai and Oba's correction, with r²SCAN's static permittivity (a mean of 10.0), and the two cells are aligned by the potential at the atoms farthest from the cores. A charge counts only where our own test finds its carriers bound to the defect, and not spread through the cell or along a core. A carrier that only a hybrid's own relaxation would trap is missed.", "search": "At the core the learned potential PET-MAD made 96 relaxations, from unlike hollows and other places and from random leaps. At each charge of the main search another learned potential relaxed 76 starts. In 248 more in all, the interstitial had changed places with a near atom. DFT relaxed 27 structures: the lowest of those, and at other charges its own lowest and some with a bond opened. The perfect crystal was searched likewise, with 30 in DFT.", "known_errors": "This kind of calculation missed its small check against measurements. In Si, r²SCAN binds neutral O 44% and neutral B 90% more strongly than measured, and neutral Au 53% more weakly, though measurements average over sites. A weaker check of sites, mostly against images of nitride alloys, passed with 9 of 10: in eight cases in GaN, AlN and diamond (four from one experiment) r²SCAN puts the solute on the observed side of the core, as its size alone would, and in GaN it picks the dislocation that gathers more Al, but not the one that gathers more Mg. Binding energies in other hosts, and the charge levels, are unchecked. In 15 repeats, a cell with 1.8 times the atoms changed r²SCAN's binding by 0.025 eV (3%) on average, and by up to 0.08 eV (20%) for a charged dopant in GaAs. In 5, a longer line changed it by 0.016 eV (1%) on average. In 29 random cases, two searches from different seeds, one twice as wide and neither with exchanges of atoms, gave main values within 0.05 eV in 25. For a vacancy and an interstitial in SiC they differed by 0.6 and 0.7 eV (19 and 66%). In 6 cases the energy at some charge differed by over 0.1 eV, so the other charges and the levels are less sure. On 67 bindings in 14 semiconductors, r²SCAN in VASP differed by 0.024 eV (2%) on average, and at most by 0.18 eV (43%), for Cu in InP. That leaves out five in which VASP ended in another spin state, and those in which it gave no value. In 58 tests of r²SCAN, PBEsol and RPBE on small cells, these settings gave forces within 0.5% of those at 600 eV with the default cores.", "doubts": ["Some of these results are doubtful; see the notes after them."], "charge": {"at_the_core": 1, "in_the_perfect_crystal": 2}, "binding_energy_eV": {"r²SCAN": 4.17, "HSE06": 3.95, "dielectric-dependent r²SCAN hybrid": 4.2}, "agreement": "All find attraction. They span 0.25 eV, or 6% of their mean size.", "by_charge": {"+3": {"r²SCAN at the core": "not calculated", "r²SCAN in the perfect crystal": "a central Si with 3 C at 1.83–1.84 Å, 1.0 μB"}, "+2": {"r²SCAN at the core": "a central C with 1 C + 2 Si at 1.54–1.96 Å, 0.0 μB", "r²SCAN in the perfect crystal": "a central Si with 3 C + 3 Si at 1.86–2.31 Å, 0.0 μB", "binding_eV": {"r²SCAN": 3.66, "HSE06": 3.6}}, "+1": {"r²SCAN at the core": "a central C with 1 C + 2 Si at 1.53–1.98 Å, 1.0 μB", "r²SCAN in the perfect crystal": "a central C with 1 C + 3 Si at 1.44–1.92 Å, 1.0 μB", "binding_eV": {"r²SCAN": 4.98}}, "0": {"r²SCAN at the core": "a central C with 1 C + 2 Si at 1.52–1.98 Å, 0.0 μB", "r²SCAN in the perfect crystal": "a central C with 1 C + 3 Si at 1.48–1.85 Å, 0.0 μB", "binding_eV": {"r²SCAN": 5.18, "HSE06": 5.05}}, "−1": {"r²SCAN at the core": "a central C with 1 C + 2 Si at 1.50–1.86 Å, 1.0 μB", "r²SCAN in the perfect crystal": "2 Si + 1 C at 0.85–2.08 Å from the defect's middle, 1.0 μB, and metastable, as freeing carriers to a band gains 0.45 eV"}, "−2": {"r²SCAN at the core": "a central C with 1 C + 2 Si at 1.54–1.80 Å, 0.0 μB", "r²SCAN in the perfect crystal": "2 Si + 1 C at 0.97–2.09 Å from the defect's middle, 0.0 μB, and metastable, as freeing carriers to a band gains 0.31 eV"}}, "charge_levels": {"about": "Transitions between the charges that count, in eV above the perfect crystal's valence edge, so with no shallow, hydrogen-like ones. HSE06 has only the charges that r²SCAN makes stable in or near its gap, at the core or in the crystal. The core's are given only within the window in which the clean core stays neutral, as judged by the clean array's bands and by opening a bond to trap two carriers.", "r²SCAN": {"crystal's_gap": 2.61, "in_the_perfect_crystal": {"+3/+2": 0.53, "+2/0": 1.8}, "window": [0.51, 2.07], "at_the_core": {"+2/+1": 0.8, "+1/0": 1.29, "0/−1": 1.42}, "binding_eV_with_the_Fermi_level_at_the_window's_ends": [3.64, 5.83]}, "HSE06": {"crystal's_gap": 3.14, "in_the_perfect_crystal": {"+3/+2": 0.87, "+2/0": 2.17}, "window": [0.76, 2.61], "at_the_core": {"+2/+1": 1.22, "+1/0": 1.67, "0/−1": 1.78, "−1/−2": 2.48}, "binding_eV_with_the_Fermi_level_at_the_window's_ends": [3.49, 6.0]}}, "by_place": {"about": "r²SCAN's binding at each unlike place that it relaxed, with the charge 0 there and in the perfect crystal.", "columns": ["x from the core's middle (Å)", "y", "the clean site's volume (% over the crystal's)", "nearest atoms", "binding (eV)"], "rows": [[0.6, -0.1, 9.0, "a central C with 1 C + 2 Si at 1.52–1.98 Å", 5.18], [-0.2, -1.0, 8.1, "a central Si with 1 C + 2 Si at 1.84–2.26 Å", 5.05], [-0.6, -0.1, 9.3, "a central C with 1 C + 3 Si at 1.62–1.93 Å", 4.9], [0.4, -0.3, 9.0, "a central Si with 2 C + 2 Si at 1.80–2.22 Å", 4.28]]}, "structures_in_r²SCAN": {"about": "Of the main states. Atoms are given in Å from the middle of the defect, with z along the line, and at the core y normal to (0001). The crystal's nearest neighbours are 1.89 Å apart. An interstitial's clean site is the six nearest atoms of the clean cell.", "clean_core": {"period_ang": 3.08, "in_6.16_ang_of_line": {"rings_of_3_4_5_or_7_atoms": {"5": 2, "7": 6}, "atoms_without_their_four_usual_neighbours": {"Si bonded to 3 C and 1 Si": 4}}, "shortest_and_longest_bonds_ang": {"Si–C": [1.84, 2.02], "Si–Si": [2.39, 2.39]}, "least_and_greatest_bond_angle_deg": [95, 134]}, "at_the_core": {"ang_from_the_core's_middle": 0.6, "side": "level with its middle", "clean_site's_Voronoi_volume_percent_over_the_crystal's": 9.0, "electron's_potential_energy_at_the_clean_site_over_the_far_atoms'_eV": -0.01, "nearest_atoms": "a central C with 1 C + 2 Si at 1.53–1.98 Å", "host_atoms_that_moved_over_0.3_bonds": 3, "moment_added_to_the_cell_muB": 1.0, "charge_correction_eV": 0.06, "atoms": ["C -0.02 -0.01 -0.06", "C 1.20 0.14 0.85", "Si 0.28 0.90 -1.63", "Si -1.79 0.74 0.42", "Si 1.05 -1.69 0.85", "Si -0.24 -1.92 -1.03", "Si 0.51 0.92 2.37", "C -2.70 0.17 -1.07", "C 0.64 2.67 -1.13", "Si 3.01 0.75 0.49", "C -0.18 -2.31 2.13", "Si -2.48 -1.66 -1.08", "C 1.38 0.20 -2.87", "C -2.54 0.09 1.99", "C -1.88 2.63 0.46", "Si -1.84 0.91 -2.56", "Si -0.16 3.28 0.46"]}, "in_the_perfect_crystal": {"nearest_atoms": "a central Si with 3 C + 3 Si at 1.86–2.31 Å", "host_atoms_that_moved_over_0.3_bonds": 1, "moment_added_to_the_cell_muB": 0.0, "charge_correction_eV": 0.28, "atoms": ["Si 0.00 0.00 0.00", "C 1.76 0.60 0.00", "C -0.88 0.60 1.52", "C -0.88 0.60 -1.52", "Si -0.89 -1.46 -1.55", "Si -0.89 -1.46 1.55", "Si 1.79 -1.46 0.00", "Si 0.98 1.33 1.69", "Si 0.98 1.33 -1.69", "Si -1.95 1.33 0.00", "C 0.92 -2.02 -1.59", "C 0.92 -2.02 1.59", "C -1.84 -2.02 0.00"]}}, "notes_on_the_results": {"doubts": ["This form of the core is metastable, and its atoms have moved, so part of the binding may be its own fall towards a lower form."]}, "run_times": ["r²SCAN relaxation of the host alone in the dipole's cell, with a search for lower electronic states, in our DFT code (896 atoms): 529 s on 32 vCPUs (AMD EPYC).", "a search of a defect's sites and shapes, with the learned potential PET-MAD, 2 runs (896 atoms): 737 to 819 s each on 16 vCPUs (AMD EPYC, Intel Xeon).", "r²SCAN relaxation of the defect in the dipole's cell, with a search for lower electronic states, in our DFT code, 27 runs (897 atoms): 34 to 98 s each on one H100.", "relaxations with a learned potential, and not DFT, 20 runs (897 atoms): 13 to 51 s each on one shared H100.", "HSE06 single point of the defect in the dipole's cell, with a search for lower electronic states, in our DFT code, 5 runs (897 atoms): 60 to 62 s each on one H100.", "HSE06 single point of the host alone in the dipole's cell, with a search for lower electronic states, in our DFT code (896 atoms): 61 s on one H200.", "r²SCAN relaxation of carriers that the clean core traps, in the dipole's cell, with a search for lower electronic states, in our DFT code, 2 runs (896 atoms): 951 to 1,239 s each on 32 vCPUs (AMD EPYC).", "HSE06 single point of carriers that the clean core traps, in the dipole's cell, with a search for lower electronic states, in our DFT code (896 atoms): 58 s on one H100.", "dielectric-dependent r²SCAN hybrid single point of the defect in the dipole's cell, with a search for lower electronic states, in our DFT code (897 atoms): 92 s on one H100.", "dielectric-dependent r²SCAN hybrid single point of the host alone in the dipole's cell, with a search for lower electronic states, in our DFT code (896 atoms): 83 s on one H100.", "r²SCAN relaxation of the host alone in the perfect supercell, with a search for lower electronic states, in our DFT code (896 atoms): 455 s on 32 vCPUs (AMD EPYC).", "r²SCAN relaxation of the defect in the perfect supercell, with a search for lower electronic states, in our DFT code, 28 runs (897 atoms): 527 to 1,966 s each on 32 vCPUs (AMD EPYC, Intel Xeon).", "r²SCAN relaxation of the defect in the perfect supercell, with a search for lower electronic states, in our DFT code, 2 runs (897 atoms): 36 to 74 s each on one H100.", "HSE06 single point of the defect in the perfect supercell, with a search for lower electronic states, in our DFT code, 3 runs (897 atoms): 60 to 68 s each on one H100.", "HSE06 single point of the host alone in the perfect supercell, with a search for lower electronic states, in our DFT code (896 atoms): 61 s on one H200.", "HSE06 single point of the defect in the perfect supercell, with a search for lower electronic states, in our DFT code (897 atoms): 58 s on one H200.", "dielectric-dependent r²SCAN hybrid single point of the defect in the perfect supercell, with a search for lower electronic states, in our DFT code (897 atoms): 89 s on one H100.", "dielectric-dependent r²SCAN hybrid single point of the host alone in the perfect supercell, with a search for lower electronic states, in our DFT code (896 atoms): 88 s on one H100."]}